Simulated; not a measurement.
{"formula": "Hf2SeS3", "space_group": "P-3m1", "property": "effective masses", "method": {"name": "r²SCAN+rVV10 without spin–orbit coupling or phonons, as the bare bands' conductivity masses, averaged over each edge's carriers at 300 K", "program": "The DFT code and BoltzTraP2 26.3.1", "known_error": "In our tests against HSE06 with spin–orbit coupling, r²SCAN's mean masses were 8% off for the electrons of 12 semiconductors and 13% off for the holes of nine, which were mostly too light."}, "notes": ["A carrier's mass is the harmonic mean over directions.", "The distance to the next band is the least at one k-point, among the states within 0.1 eV of the edge.", "Coordinates of k are in the reciprocal axes of the conventional cell."], "caution": "The crystal's structure or ground state is in some doubt; see the notes after the results.", "structure": {"cell": {"a": 7.316, "c": 5.995}, "sites": [["Hf", "1a", 0, 0, 0], ["Hf", "3e", 0.5, 0, 0], ["Se", "2d", "1/3", "2/3", 0.2693], ["S", "6i", 0.1669, 0.8331, 0.7631]], "relaxed_in": "r²SCAN+rVV10", "starting_structure": "a calculated one from the Alexandria database"}, "values": {"electron_mass_mₑ": 0.6, "electron_masses_by_direction_mₑ": {"in the ab plane": 0.46, "along c": 1.5}, "electron_density_of_states_mass_mₑ": 0.61, "effective_density_of_conduction_states_at_300_K_per_cm3": 1.2e+19, "conduction_bottom_at": "A", "distance_to_the_next_conduction_band_eV": 0.17, "hole_mass_mₑ": 0.73, "hole_masses_by_direction_mₑ": {"in the ab plane": 2.1, "along c": 0.31}, "hole_density_of_states_mass_mₑ": 2.8, "effective_density_of_valence_states_at_300_K_per_cm3": 1.2e+20, "valence_top_at": "near k = (0.15, 0.04, 0)", "distance_to_the_next_valence_band_eV": 0.0}, "ground_state": {"method": "r²SCAN+rVV10", "program": "dft", "energy_above_hull_meV_per_atom": 3, "magnetic_order": "none"}, "notes_on_the_results": {"notes": ["The remaining notes are on the crystal's structure and ground state.", "At its size, the gap in r²SCAN+rVV10 is typically 20 to 40% too narrow, by our tests, and can be under half the real one."]}, "run_times": {"this_property": ["r²SCAN+rVV10 single point with band energies, 2 runs (12 atoms, 48 k-points): 9 s (bands at 1 k-point) and 18 s (bands at 31 k-points) on 4 vCPUs (AMD EPYC).", "r²SCAN+rVV10 single point with band energies, 5 runs (12 atoms, 48 k-points): from 15 s to 25 s (both of those: bands at 320 k-points) on 16 vCPUs (AMD EPYC), summing to 91 s.", "BoltzTraP2, band interpolation and Boltzmann transport (12 atoms, 6 bands, 682 irreducible k-points): 20 s on 4 vCPUs (AMD EPYC).", "Together these used 27 vCPU-minutes."]}}